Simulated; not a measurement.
{"formula": "Mg3Co7B2", "space_group": "R-3m", "property": "electric field gradients and quadrupole couplings", "method": {"name": "r²SCAN", "program": "dft", "known_error": "In our tests on 74 crystals, none a known magnet or with a U, 83 quadrupole couplings lay typically 10% from the measured ones, but small ones can be far off, and in four salts with nearly degenerate d orbitals Fe's Mössbauer splittings were mostly 1.6 to 3 times too large."}, "notes": ["The gradients are for atoms at rest. Vzz is the tensor's principal value of largest size. A coupling is the size of eQVzz/h, for the isotope's tabulated quadrupole moment Q (Stone, IAEA, INDC(NDS)-0833, 2021). A site's number counts its element's sites in the structure's order.", "The gradients are those of the magnetic state, whose order, uneven filling of the orbitals or slight distortion can give a site a gradient or an asymmetry that the structure's symmetry forbids. Where it makes a site's atoms differ, the largest is given. An NQR line leaves out the hyperfine field of that order, which would split it.", "The remaining notes are on the crystal's structure and ground state.", "r²SCAN puts the magnetic metals Cr, Fe and Co too low in energy beside many of their compounds, so one that has been made can seem unstable, most of all where that element is among its competing phases.", "r²SCAN can give a metal moments that are too large, or that the real one lacks, and can choose the wrong order."], "structure": {"cell": {"a": 4.936, "c": 20.327}, "sites": [["Mg", "3a", 0, 0, 0], ["Mg", "6c", 0, 0, 0.1448], ["Co", "3b", 0, 0, 0.5], ["Co", "18h", 0.167, 0.833, 0.263], ["B", "6c", 0, 0, 0.333]], "relaxed_in": "r²SCAN", "starting_structure": "a calculated one from the Alexandria database"}, "values": {"sites": {"Mg1": {"Vzz_1e21_V_per_m2": 0.19, "asymmetry": 0.0, "isotope": "25Mg", "quadrupole_coupling_size_MHz": 0.918, "highest_NQR_line_MHz": 0.276}, "Mg2": {"Vzz_1e21_V_per_m2": -0.22, "asymmetry": 0.0, "isotope": "25Mg", "quadrupole_coupling_size_MHz": 1.08, "highest_NQR_line_MHz": 0.323}, "Co1": {"Vzz_1e21_V_per_m2": 1.25, "asymmetry": 0.0, "isotope": "59Co", "quadrupole_coupling_size_MHz": 12.7, "highest_NQR_line_MHz": 2.72}, "Co2": {"Vzz_1e21_V_per_m2": -6.43, "asymmetry": 0.8, "isotope": "59Co", "quadrupole_coupling_size_MHz": 65.3, "highest_NQR_line_MHz": 13.0}, "B": {"Vzz_1e21_V_per_m2": -0.7, "asymmetry": 0.0, "Vzz_axis": "along c", "isotope": "11B", "quadrupole_coupling_size_MHz": 0.692, "highest_NQR_line_MHz": 0.346}}}, "ground_state": {"method": "r²SCAN", "program": "dft", "energy_above_hull_meV_per_atom": 37, "magnetic_order": "antiferromagnetic"}, "notes_on_the_results": {"notes": ["By Löwdin's projections, B's p orbital along the axis of Vzz holds 1.05 electrons, and the two across it 0.98 each on average. These counts move charge from anions to cations, so they compare only between sites with like neighbours, and to about 0.03 electron. In our tests an imbalance of under 0.2 electron followed the gradient poorly.", "At Mg1, Mg2, Co1 and Co2, a coarser mesh of k-points may change the gradient by up to a quarter, or by 0.04 × 10²¹ V/m² where it is small."]}, "run_times": {"this_property": ["r²SCAN single point with electric field gradients, 2 runs (24 atoms, spin-polarised): 39 s (392 k-points) and 68 s (784 k-points) on 16 vCPUs (AMD EPYC).", "r²SCAN single point (24 atoms, 392 k-points, spin-polarised): 56 s on 16 vCPUs (AMD EPYC).", "Together these used 43 vCPU-minutes."]}}